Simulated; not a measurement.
{"formula": "Ti2Ni2GaSb", "space_group": "I-42d", "property": "Mössbauer parameters", "of": {"nucleus": "121Sb"}, "method": {"name": "r²SCAN", "program": "dft", "known_error": "In our tests its isomer shifts missed 16 measured ones by 0.5 mm/s on average, and its quadrupole couplings missed 83 measured ones of various elements, three of them Sb's, by 10% in the median."}, "notes": ["The parameters are for atoms at rest. Velocities are for the γ ray of 37.13 keV. The coupling is eQVzz, for the ground level's tabulated quadrupole moment Q of −543 mb (Stone, IAEA, INDC(NDS)-0833, 2021).", "The isomer shift is against InSb, from the density at the nucleus by a straight line that is fitted to the measured shifts of 16 sites. In our tests that line put InSb itself at +0.47 mm/s, and not at zero. How well it ranks similar crystals hasn't been tested.", "Spin–orbit coupling is left out, which can move the gradients at and beside Sb. In our tests it moved some heavy elements' by next to nothing, and Bi's in Bi₂Se₃ by over half.", "The remaining notes are on the crystal's structure and ground state.", "In an intermetallic compound, boride, carbide or silicide of a transition metal, the gap in r²SCAN can be too wide as well as too narrow."], "values": {"sites": {"Sb": {"isomer_shift_mm_per_s": 2.81, "quadrupole_coupling_mm_per_s": -1.2, "Vzz_1e21_V_per_m2": 2.74, "asymmetry": 0, "Vzz_axis": "along c"}}}, "structure": {"cell": {"a": 5.783, "c": 11.537}, "sites": [["Ti", "8c", 0, 0, 0.2422], ["Ni", "8d", 0.2453, 0.25, 0.125], ["Ga", "4a", 0, 0, 0], ["Sb", "4b", 0, 0, 0.5]], "relaxed_in": "r²SCAN", "starting_structure": "a calculated one from the Open Quantum Materials Database"}, "ground_state": {"method": "r²SCAN", "program": "dft", "energy_above_hull_meV_per_atom": 0, "magnetic_order": "none"}, "notes_on_the_results": {"notes": ["By Löwdin's projections, Sb's valence shell holds 1.55 s and 3.87 p electrons, of which the p orbital along the axis of Vzz holds 1.29 electrons, and the two across it 1.29 each on average. These counts move charge from anions to cations, so they compare only between sites with like neighbours, and to about 0.03 electron. In our tests an imbalance of under 0.2 electron followed the gradient poorly. In a few test crystals an s electron was worth about −19 mm/s of shift, and a p electron +1."]}, "run_times": {"this_property": ["r²SCAN single point with electric field gradients (12 atoms, 200 k-points): 19 s on 4 vCPUs (AMD EPYC).", "r²SCAN single point (12 atoms, 200 k-points): 22 s on 4 vCPUs (AMD EPYC).", "Together these used 2.7 vCPU-minutes."]}}